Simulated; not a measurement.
{"formula": "Pd2Si", "space_group": "Pnma", "property": "optical response and colour of a metal", "method": {"name": "r²SCAN", "program": "dft", "known_error": "In our tests on 21 metals, its reflectance near 633 nm missed the measured one by 4 percentage points in the median, but by 19 to 28 in copper, TiN and AuAl₂, and in an earlier test by 38 in VN."}, "notes": ["The spectrum is that of independent particles, without local fields or spin–orbit coupling. The free electrons' damping isn't calculated, but taken as 0.1 eV. The transitions between bands are smeared by 0.1 eV, and their lifetimes, which would smooth peaks and dips, are left out.", "A reflectance is a flat surface's at normal incidence, and the colour is that of its mirror reflection in daylight. They and ε are means over polarisations. The film is free-standing and has that mean ε, and the sunlight is AM1.5G. The sphere is far smaller than the wavelength, and a value for a range is a mean over photon energy.", "The lowest plasmon is taken as the first energy at which ε₁ rises through zero with an ε₂ under 2, or under 5 if that zero is sharp. The strongest peak of energy loss can lie far higher. Over 8 eV ε₁ often grazes zero, so the plasmon can be many eV wide, and another zero could have counted. Its energy hasn't been tested against measurement."], "values": {"unscreened_plasma_energy_of_free_electrons_eV": 4.25, "least_unscreened_plasma_energy_over_polarisations_eV": 3.66, "polarisation_of_plasmon_and_onset": "along a", "lowest_plasmon_eV": 18.35, "interband_onset_eV": null, "reflectance_percent": {"450 nm": 50, "550 nm": 54, "633 nm": 54, "650 nm": 54}, "permittivity_at_633_nm": {"ε1": 3.7, "ε2": 24}, "interband_ε2": {"0.5 eV": 28, "0.75 eV": 20, "1 eV": 20, "1.25 eV": 23, "1.5 eV": 23, "2 eV": 23, "3 eV": 14, "5 eV": 7.2}, "colour_CIELAB": {"L*": 79, "a*": -2, "b*": 3, "C*": 4}, "sunlight_absorbed_by_an_opaque_piece_percent": 45, "daylight_through_a_10_nm_film_percent": 21, "width_of_hyperbolic_range_eV": 0.0, "absorption_of_a_small_sphere_in_water_um2_per_um3": {"400 to 700 nm": 15, "700 to 1350 nm": 5.4}, "mean_interband_ε2_from_800_to_2500_nm": 22}, "measured": ["Measured on Pd2Si (P-62m): plasma energy 2.8 eV (Drude fit to optical constants)."], "structure": {"cell": {"a": 6.299, "b": 3.708, "c": 7.296}, "sites": [["Pd", "4c", 0.0294, 0.25, 0.1582], ["Pd", "4c", 0.1396, 0.25, 0.5707], ["Si", "4c", 0.2516, 0.25, 0.8767]], "relaxed_in": "r²SCAN", "starting_structure": "a calculated one from the Alexandria database"}, "ground_state": {"method": "r²SCAN", "program": "dft", "energy_above_hull_meV_per_atom": 0, "magnetic_order": "none"}, "notes_on_the_results": {"notes": ["The free electrons' plasma energy is 4.25 eV (4.6 along a, 4.5 along b and 3.7 along c). The plasmon is given for light polarised along a, where the crystal conducts best. That polarisation's ε₁ first rises through zero at 0.96 eV, but with an ε₂ of 23 that is too damped to count as a plasmon. The lowest zero that is sharp, or has little loss, is the plasmon at 18.35 eV.", "For light polarised along a, the ε₂ of the transitions between bands is already over 1 at 0.3 eV, the lowest energy that is looked at, so no onset is given. A clear window, in which it stays under 1 just above the plasmon, is looked for only where the plasmon lies under 5 eV.", "At 633 nm, depending on the polarisation, it reflects 51% along a, 56% along b and 55% along c, a contrast of 5 points.", "The absorption of a small sphere of it in water has no strong, clear peak between 0.5 and 5 eV, but rises to 58 μm² per μm³ by 5 eV. The sphere's plasmon needs ε₁ near −3.5 and a small ε₂.", "From 4.85 eV to 5.85 eV, ε₁ is negative for one polarisation and positive for another, and that is the widest of several such stretches. But to count as hyperbolic it has to be larger in size than ε₂ in both, and no such range is 0.05 eV wide. Within that stretch it comes nearest at 5.04 eV, where ε is 0.51 + 6.9i along a, 1.0 + 7.5i along b and −0.66 + 7.1i along c."]}, "run_times": {"this_property": ["r²SCAN single point with independent-particle optics (12 atoms, 360 k-points, 93 empty bands): 55 min on 4 vCPUs (AMD EPYC)."]}}